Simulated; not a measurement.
{"formula": "In2S3", "space_group": "Fddd", "property": "band gap under pressure", "method": {"name": "r²SCAN, from cells of slightly less and more volume with the shape and atoms relaxed, at 0 K", "program": "dft", "known_error": "In our tests of r²SCAN on nine mostly stiff crystals without moments, the gap's dE/d ln V was on average 1.0 eV from the measured one and its dE/dP 7 meV per GPa, though a soft crystal's error per GPa can be many times that."}, "notes": ["The remaining notes are on the crystal's structure and ground state.", "The gap in r²SCAN is typically 20 to 30% too narrow, by our tests."], "caution": "Some of these results are doubtful; see the notes after them.", "values": {"gap_slope_with_pressure_meV_per_GPa": -36.3, "gap_slope_with_log_volume_eV": 1.87, "least_direct_gap_slope_with_log_volume_eV": 0.2, "hydrostatic_bulk_modulus_GPa": 51.4}, "measured": ["Measured on In2S3 (I41/amd): bulk modulus 63 GPa (powder, high-pressure X-ray diffraction).", "Measured on In2S3 (I41/amd): bulk modulus 57 GPa (powder, 300 K, synchrotron X-ray diffraction in a diamond anvil cell).", "Measured on In2S3 (spinel, Fd-3m): pressure slope of the gap 76 meV/GPa (298 K, indirect gap, optical absorption)."], "structure": {"origin_choice": 2, "cell": {"a": 7.536, "b": 10.772, "c": 22.737}, "sites": [["In", "16g", 0.125, 0.125, 0.0464], ["In", "16g", 0.125, 0.125, 0.3747], ["S", "16e", 0.3744, 0.125, 0.125], ["S", "32h", 0.1191, 0.3634, 0.2052]], "relaxed_in": "r²SCAN", "starting_structure": "a calculated one from the Open Quantum Materials Database"}, "ground_state": {"method": "r²SCAN", "program": "dft", "energy_above_hull_meV_per_atom": 34, "band_gap_eV": 1.35, "magnetic_order": "none"}, "notes_on_the_results": {"notes": ["With 2% less and more volume (steps of 0.02 in ln V), and the shape and atoms relaxed, the pressure changes by +1.08 and −0.98 GPa, which is a bulk modulus of 51.4 GPa. Each 1% of volume changes a by 0.34%, b by 0.32% and c by 0.34%.", "The r²SCAN gap changes by −36 meV when squeezed and by +38 meV when stretched, so dE/d ln V is 1.87 eV and dE/dP is −36.3 meV per GPa.", "The least direct gap changes by −4 meV when squeezed and by +4 meV when stretched, so its dE/d ln V is 0.20 eV and its dE/dP is −3.9 meV per GPa.", "A slope of under 1 eV in the volume is within the method's error, so even its sign is unsure.", "The remaining notes are on the crystal's structure and ground state.", "The crystal lies 34 meV per atom above another structure of this formula, a measured one (COD 4000813) in space group I4_1/amd."]}, "run_times": {"this_property": ["r²SCAN relaxation in a fixed cell, 6 runs (20 atoms, 96 k-points): from 10 s (3 steps) to 40 s (4 steps) on 16 vCPUs, summing to 2.1 min.", "r²SCAN single point with band energies, 3 runs (20 atoms, bands at 23 k-points): from 4 s to 7 s (both of those: 25 k-points) on 16 vCPUs (AMD EPYC), summing to 17 s.", "Together these used 39 vCPU-minutes."]}}